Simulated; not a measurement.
{"formula": "SrCaMnTe3", "space_group": "Cmcm", "property": "effective masses", "method": {"name": "r²SCAN+rVV10 without spin–orbit coupling or phonons, as the bare bands' conductivity masses, averaged over each edge's carriers at 300 K", "program": "The DFT code and BoltzTraP2 26.3.1", "known_error": "We have no test on magnets, whose masses depend strongly on the functional."}, "notes": ["A carrier's mass is the harmonic mean over directions.", "The distance to the next band is the least at one k-point, among the states within 0.1 eV of the edge.", "The masses are averaged over magnetic domains.", "Spin–orbit coupling on its heavy atoms can change the masses markedly.", "The moments are held in their order, which a real crystal may have lost at 300 K. Another order, even of nearly the same energy, can halve or double a heavy mass.", "The remaining notes are on the crystal's structure and ground state.", "Without a U, the gap in r²SCAN+rVV10 of a compound with moments on an open d shell can be several times too narrow.", "With spin–orbit coupling a gap in r²SCAN+rVV10 is usually too narrow, so it needn't be nearer the real one than the gap without.", "r²SCAN+rVV10 can choose the wrong magnetic order, or give one to a crystal that really has none."], "caution": "The crystal's structure or ground state is in some doubt; see the notes after the results.", "values": {"electron_mass_mₑ": 0.58, "electron_masses_by_direction_mₑ": {"along a": 0.39, "along b": 0.73, "along c": 0.8}, "electron_density_of_states_mass_mₑ": 0.58, "effective_density_of_conduction_states_at_300_K_per_cm3": 1.1e+19, "distance_to_the_next_conduction_band_of_its_spin_eV": 0.26, "hole_mass_mₑ": 2.3, "hole_masses_by_direction_mₑ": {"along b": 1.7, "along c": 1.9, "along a": 5.9}, "hole_density_of_states_mass_mₑ": 3.3, "effective_density_of_valence_states_at_300_K_per_cm3": 1.5e+20, "distance_to_the_next_valence_band_of_its_spin_eV": 0.0}, "structure": {"cell": {"a": 4.447, "b": 14.626, "c": 11.74}, "sites": [["Sr", "4c", 0, 0.2426, 0.25], ["Ca", "4a", 0, 0, 0], ["Mn", "4c", 0, 0.528, 0.25], ["Te", "4c", 0, 0.9175, 0.25], ["Te", "8f", 0, 0.3572, 0.5706]], "relaxed_in": "r²SCAN+rVV10", "starting_structure": "a calculated one from the Open Quantum Materials Database"}, "ground_state": {"method": "r²SCAN+rVV10", "program": "dft", "energy_above_hull_meV_per_atom": 44, "magnetic_order": "antiferromagnetic"}, "notes_on_the_results": {"notes": ["The magnetic cell is twice as large as the crystal's primitive cell. That folds the bands, so the next band can be the same one, brought from another wavevector.", "The remaining notes are on the crystal's structure and ground state.", "The ground state's band edges weren't searched for again with spin–orbit coupling, so its gap with that may be too wide."]}, "run_times": {"this_property": ["r²SCAN+rVV10 single point with band energies, 6 runs (24 atoms, 60 k-points, spin-polarised): from 63 s (bands at 32 k-points) to 4.1 min (bands at 320 k-points) on 16 vCPUs (AMD EPYC), summing to 17 min.", "BoltzTraP2, band interpolation and Boltzmann transport (24 atoms, 16 bands, 521 irreducible k-points): 23 s on 4 vCPUs (AMD EPYC).", "Together these used 4.6 vCPU-hours."]}}